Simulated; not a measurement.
{"formula": "Y3PdCu2", "space_group": "Cmmm", "property": "electric field gradients and quadrupole couplings", "method": {"name": "r²SCAN", "program": "our DFT code", "known_error": "In our tests on 74 crystals, 83 quadrupole couplings of various elements lay typically 10% from the measured ones, and within 25% four times in five, though small ones can be far off."}, "notes": ["The gradients are for atoms at rest. Vzz is the tensor's principal value of largest size. A coupling is the size of eQVzz/h, for the isotope's tabulated quadrupole moment Q (Stone, IAEA, INDC(NDS)-0833, 2021). A site's number counts its element's sites in the structure's order.", "The gradient at Pd is what is left of large parts that cancel. In our repeats of gradients over 0.3 × 10²¹ V/m² that passed our other checks, our DFT code's and VASP's sizes differed by over a quarter at 3 of 36 sites of Pd and 12 of 55 of Pt."], "caution": "Some of these results are doubtful; see the notes after them.", "structure": {"cell": {"a": 4.916, "b": 14.764, "c": 3.473}, "sites": [["Y", "2a", 0, 0, 0], ["Y", "4i", 0, 0.3322, 0], ["Pd", "2c", 0.5, 0, 0.5], ["Cu", "4j", 0, 0.1665, 0.5]], "relaxed_in": "r²SCAN", "starting_structure": "a calculated one from the Alexandria database"}, "values": {"sites": {"Y1": {"Vzz_1e21_V_per_m2": 1.65, "asymmetry": 0.88}, "Y2": {"Vzz_1e21_V_per_m2": -0.82, "asymmetry": 0.88}, "Pd": {"Vzz_1e21_V_per_m2": -1.75, "asymmetry": 0.99, "isotope": "105Pd", "quadrupole_coupling_size_MHz": 27.9, "highest_NQR_line_MHz": 7.41}, "Cu": {"Vzz_1e21_V_per_m2": -0.53, "asymmetry": 0.51, "Vzz_axis": "along c", "isotope": "63Cu", "quadrupole_coupling_size_MHz": 2.8, "highest_NQR_line_MHz": 1.46}}}, "ground_state": {"method": "r²SCAN", "program": "our DFT code", "energy_above_hull_meV_per_atom": 34, "magnetic_order": "none"}, "notes_on_the_results": {"notes": ["At Cu, a coarser mesh of k-points changes the gradient by 7%.", "By Löwdin's projections, Cu's d orbitals hold 9.71 electrons, and dxy + dx²−y² − (dxz + dyz)/2 − dz² is 0.00, with z along the axis of Vzz. These counts move charge from anions to cations, so they compare only between sites with like neighbours, and to about 0.03 electron. A positive imbalance makes Vzz more positive, but uneven p orbitals, which aren't counted, often outweigh it.", "At Y1, Y2 and Pd, a coarser mesh of k-points may change the gradient by up to a quarter, or by 0.04 × 10²¹ V/m² where it is small.", "Where the asymmetry is near 1, Vzz's sign and axis say little."]}, "run_times": {"this_property": ["Our DFT code, r²SCAN single point with electric field gradients (6 atoms, 3,072 k-points): 19 s on 16 vCPUs (AMD EPYC).", "Our DFT code, r²SCAN single point with electric field gradients (6 atoms, 1,404 k-points): 67 s on 4 vCPUs (Intel Xeon).", "Our DFT code, r²SCAN single point (6 atoms, 672 k-points): 39 s on 4 vCPUs (Intel Xeon).", "Together these used 12 vCPU-minutes."]}}